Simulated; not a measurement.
{"formula": "HgBeO2", "space_group": "I-42d", "property": "phonon spectrum", "method": {"name": "harmonic phonons by finite displacements in r²SCAN", "program": "Our DFT code for the forces and phonopy 4.13 for the interpolation, with our own scripts for the force constants and sums", "known_error": "In our tests of r²SCAN, 11 of 136 crystals with a measured structure had an imaginary mode, and in 7 crystals whose lowest mode was at 20i to 73i cm⁻¹, VASP's lay within 9 cm⁻¹ of it."}, "notes": ["The force constants are from frozen waves at 4 distinct wavevectors, on a superlattice that is at least 9 Å across.", "The LO–TO splitting is from Born charges and ε∞ found by perturbation theory in our DFT code with r²SCAN.", "The optical frequencies at Γ are without the shift of the longitudinal modes.", "The zone's boundary is listed only where a wave doubles the cell.", "The dispersion's lines are in the reciprocal axes of the conventional cell, and run from Γ up to the wave that doubles the primitive cell. A point with * is interpolated, which is least sure for the lowest branches, and can make a real mode imaginary. At ζ = 0 the longitudinal modes have their shift for that direction. On a superlattice under 10 Å across, a low mode with * can be off by half or more, as one was in our test of HfVGe.", "A negative frequency is an imaginary one.", "Wavevectors q are in the reciprocal axes of the conventional cell.", "The values leave out spin–orbit coupling."], "caution": "Some of these results are doubtful; see the notes after them.", "structure": {"cell": {"a": 4.696, "c": 7.843}, "sites": [["Hg", "4a", 0, 0, 0], ["Be", "4b", 0, 0, 0.5], ["O", "8d", 0.3635, 0.25, 0.125]], "relaxed_in": "r²SCAN", "starting_structure": "a calculated one from the Alexandria database"}, "values": {"has_imaginary_modes": true, "most_imaginary_frequency_cm-1": -38, "most_imaginary_at": "Γ", "highest_frequency_cm-1": 809, "optical_frequencies_at_gamma_cm-1": [-38, 75, 75, 78, 223, 223, 325, 325, 434, 468, 473, 482, 522, 522, 642, 642, 656, 663, 693, 693, 693], "highest_longitudinal_frequency_at_gamma_cm-1": 809, "frequencies_at_zone_boundary_cm-1": {"q = (1/2, 0, 1/2)": [19, 55, 60, 84, 93, 102, 198, 204, 333, 336, 367, 374, 414, 438, 482, 490, 519, 611, 659, 665, 691, 693, 728, 778], "q = (1/2, 1/2, 0)": [31, 31, 71, 71, 82, 82, 281, 281, 305, 305, 361, 361, 404, 404, 473, 473, 573, 573, 682, 682, 692, 692, 738, 738], "q = (0, 0, 1)": [41, 41, 72, 72, 88, 88, 265, 265, 343, 343, 382, 382, 424, 424, 428, 428, 559, 559, 679, 679, 698, 698, 762, 762]}, "dispersion_cm-1": {"(ζ, 0, 0)": {"ζ = 0": [-38, 0, 0, 0, 75, 76, 78, 223, 284, 325, 325, 434, 468, 473, 482, 522, 533, 642, 644, 656, 663, 693, 693, 809], "ζ = 1/4*": [-21, 39, 65, 66, 80, 88, 130, 228, 288, 309, 326, 412, 457, 470, 479, 521, 530, 618, 645, 670, 679, 691, 699, 800], "ζ = 1/2*": [12, 58, 60, 80, 99, 105, 204, 249, 274, 345, 346, 368, 430, 459, 481, 502, 516, 581, 659, 681, 692, 702, 723, 773], "ζ = 3/4*": [39, 54, 63, 74, 94, 95, 231, 290, 302, 325, 378, 398, 411, 435, 450, 465, 529, 561, 680, 685, 685, 727, 745, 749], "ζ = 1": [41, 41, 72, 72, 88, 88, 265, 265, 343, 343, 382, 382, 424, 424, 428, 428, 559, 559, 679, 679, 698, 698, 762, 762]}, "(ζ, ζ, 0)": {"ζ = 0": [-38, 0, 0, 0, 75, 76, 78, 223, 284, 325, 325, 434, 468, 473, 482, 522, 533, 642, 644, 656, 663, 693, 693, 809], "ζ = 1/8*": [-20, 32, 51, 60, 71, 85, 104, 234, 277, 317, 322, 424, 459, 471, 480, 515, 543, 626, 648, 660, 674, 692, 696, 803], "ζ = 1/4*": [-16, 47, 66, 69, 88, 93, 184, 258, 269, 308, 331, 396, 424, 466, 480, 504, 556, 602, 658, 674, 682, 692, 705, 786], "ζ = 3/8*": [17, 41, 73, 76, 82, 86, 254, 275, 276, 317, 364, 364, 387, 439, 472, 490, 566, 583, 671, 685, 688, 693, 719, 762], "ζ = 1/2": [31, 31, 71, 71, 82, 82, 281, 281, 305, 305, 361, 361, 404, 404, 473, 473, 573, 573, 682, 682, 692, 692, 738, 738]}, "(0, 0, ζ)": {"ζ = 0": [0, 0, 0, 75, 75, 78, 174, 223, 223, 325, 325, 434, 468, 473, 507, 522, 522, 642, 642, 656, 663, 693, 693, 790], "ζ = 1/4*": [27, 27, 42, 73, 73, 77, 190, 231, 231, 327, 327, 424, 461, 469, 510, 510, 517, 624, 650, 650, 693, 693, 693, 789], "ζ = 1/2*": [42, 42, 64, 75, 75, 76, 235, 247, 247, 338, 338, 404, 442, 462, 483, 483, 532, 594, 664, 664, 694, 694, 722, 783], "ζ = 3/4*": [43, 43, 70, 73, 84, 84, 261, 261, 292, 361, 361, 380, 429, 443, 448, 448, 546, 573, 676, 676, 696, 696, 744, 775], "ζ = 1": [41, 41, 72, 72, 88, 88, 265, 265, 343, 343, 382, 382, 424, 424, 428, 428, 559, 559, 679, 679, 698, 698, 762, 762]}}, "density_of_states": {"bin_width_cm-1": 50, "percent_of_modes": [7, 18, 1, 1, 4, 6, 7, 8, 7, 8, 5, 3, 1, 15, 7, 3, 0], "percent_imaginary": 0.4}, "mean_frequency_cm-1": null, "zero_point_energy_meV_per_atom": null, "vibrational_entropy_J_per_K_mol_atoms": null, "isochoric_heat_capacity_J_per_K_mol_atoms": null}, "ground_state": {"method": "r²SCAN", "program": "our DFT code", "energy_above_hull_meV_per_atom": 148, "magnetic_order": "none"}, "notes_on_the_results": {"notes": ["There are imaginary modes at 1 of the 4 wavevectors that were calculated. The lowest calculated mode is 38i cm⁻¹ at Γ. It has 67% of its kinetic energy on O, 17% on Hg and 16% on Be, and moves the atoms mostly along c. So the crystal would distort at 0 K, unless zero-point motion prevents it. Heat can make such a structure stable, which harmonic phonons can't show.", "The sums over the modes don't count as values, since they need every mode to be real. With every imaginary mode, which is 0.4% of all, taken as a real one of the same size, the sums over the zone give a mean frequency of 391 cm⁻¹, a zero-point energy of 72.8 meV per atom, and at 298 K an entropy of 21.8 and a heat capacity of 17.9 J/(K·mol of atoms).", "The remaining notes are on the crystal's structure and ground state.", "In r²SCAN, a gap as narrow as this crystal's is often half the real one, or less."]}, "run_times": {"this_property": ["Our DFT code, r²SCAN single point (8 atoms, 600 k-points): 12 s on 4 vCPUs (AMD EPYC).", "Our DFT code, r²SCAN single point, 31 runs: from 8 s (8 atoms, 600 k-points) to 24 s (16 atoms, 300 k-points) on 16 vCPUs (AMD EPYC), summing to 7.3 min.", "Our DFT code, r²SCAN DFPT permittivity and Born charges with their ground state (8 atoms, 432 k-points, further k-points of its own for the field's response): 42 s on 16 vCPUs (AMD EPYC).", "phonopy, phonon spectrum and thermal properties from given force constants (8 atoms): 3 s on 4 vCPUs (AMD EPYC).", "phonopy, phonon density of states from given force constants (8 atoms): 2 s on 4 vCPUs (AMD EPYC).", "phonopy, phonon dispersion from given force constants (8 atoms): 1 s on 4 vCPUs (AMD EPYC).", "Together these used 2.2 vCPU-hours."]}}